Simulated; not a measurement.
{"material": "amorphous SiO₂/largely crystalline HfO₂ with an oxide layer of 50% Pa and 50% Ti, at 3.6×10¹⁴ cations/cm²", "family": "thinner and thicker dipole layers between amorphous silica and largely crystalline hafnia", "design": {"dopant": "Pa", "codopant": "Ti", "share": 50, "cations": 4}, "added_cations_1e14_per_cm2": {"Pa": 1.81, "Ti": 1.81}, "method": "Learned potentials made this structure. NEP89 quenched the two films, and PET-MAD relaxed them, and then, with every mass set to 25 u, melted the middle of the stack at 5000 K, held it at 3200 K for 4.5 ps, cooled it to 1400 K in 9 ps and then to 100 K, and relaxed it. r²SCAN at 500 eV (PAW, Γ point, dipole correction) then relaxed it for up to 12 steps, towards 0.12 eV/Å. Atoms tagged 0 stayed where the potentials put them, and those tagged 2 moved as one body. The undoped stacks' and crystalline oxides' values were calculated beforehand in the DFT code, with the same PAW files. A threshold shift is the vacuum step of a blank, which is the same stack with a layer of HfO₂, less this stack's. The blank's layer has as many cations as this one. What HSE06 adds to the blank is taken from a blank with eight. No cell was tested for whether bonds still join the silica to the hafnia.", "check_against_measurements": "At this dose the method failed its check. With La, Al and Y, mean shifts from the blank were 0.165 V off, where predicting no shift gives 0.166, though the three came out in the measured order. From the stack with no layer, which wasn't the check's zero, they were 0.05 V off. The measured values were interpolated or scaled from other doses, and the other elements and quantities are unchecked at this one. No measured shift was compared for Pa. Measured with Ti alone, in other stacks: about +0.25 V for 1 nm of its oxide (Maeng et al., Applied Physics Letters 96, 082905, 2010).", "limits": "There is no silicon channel, gate metal or fixed charge, and the layer was put at the interface by hand. The potentials have no explicit long-range electrostatics. PET-MAD's energies favour large dipoles more than r²SCAN's do, so it probably exaggerates differences between layers. The slab's free faces can set its gap. The melt's height is fixed by an assumed volume for each oxide, which the added thickness mostly repeats.", "note": "This is one small glass. Its step scatters from glass to glass by 0.6 to 1.2 V, depending on the layer, so only the mean of many is a prediction. A state's shares are as the DFT code divides it among the atoms, and another division would give other shares.", "zero_of_the_shifts": "The blank only adds HfO₂ to HfO₂, which should shift nothing, yet its vacuum step lies 0.21 ± 0.05 V from that of the stack with no layer, for an unknown cause. So the zero of these shifts is unsure by about that much, and those from the blank were mostly more negative than the measured ones. This layer's mean shift is negative from the blank and positive from the stack with no layer, so the calculation doesn't show which way it moves a threshold.", "threshold_shift_of_all_cells_V": {"mean": -0.113, "standard_error": 0.058, "cells": 128, "mean_from_the_stack_with_no_layer": 0.1}, "r2SCAN": {"vacuum_step_hafnia_less_silica_eV": -1.128, "slab_gap_eV": 2.994, "highest_filled_state_shares": {"Si": 0.0, "O": 0.95, "Hf": 0.04, "Ti": 0.0, "Pa": 0.0}, "lowest_empty_state_shares": {"Si": 0.0, "O": 0.12, "Hf": 0.01, "Ti": 0.08, "Pa": 0.78}, "threshold_shift_V": -0.053, "largest_force_left_eV_per_angstrom": 0.119, "dopants": {"Pa": {"effective_coordination_number": 5.52, "oxygen_bond_angstrom": 2.195, "share_of_its_oxygens_on_Si": 0.08, "share_of_its_oxygens_on_Hf": 0.83}, "Ti": {"effective_coordination_number": 4.75, "oxygen_bond_angstrom": 1.924, "share_of_its_oxygens_on_Si": 0.1, "share_of_its_oxygens_on_Hf": 0.8}}, "Si_O_Si_bridges": 45, "oxygens_on_one_Si": 6, "O_O_bonds": 0}, "structure_from_the_learned_potentials": {"cell_angstrom": [10.5, 10.5, 28.0], "elements": "Si O O O O O O O O O Si Si O Si O O O O O Si O O Si Si Si O O Si O O O O O Si Si Si Si O O O Si O Si O O Si O Si O O O O O O O Si Si O O Si O Si Si O O Si O O O O O Si Hf Hf O Hf Hf O O O Hf O Hf O O O O O O O O O O O Hf Hf O O O O O O O O O O O Hf O O O Hf O Hf Hf O Hf O O Hf O Hf Hf O O Hf O O Hf O O Hf Hf O Hf O O O Hf O Hf O O Hf O O O O Ti O Pa Pa O O Ti O O", "tags": "0100100000001111101000011001101000111101010101101010101100100110000111101112121222122222222111221122211212211212121112121222111221112121111212211111111111111", "positions_angstrom": [[1.001, 0.464, 6.319], [0.765, 9.064, 10.099], [0.733, 9.462, 5.692], [10.414, 1.648, 5.977], [2.823, 8.341, 11.529], [9.079, 9.995, 8.656], [3.467, 5.588, 7.531], [7.79, 6.24, 5.331], [2.524, 7.428, 5.706], [0.857, 7.606, 7.644], [3.625, 1.691, 6.782], [9.263, 5.832, 5.913], [9.728, 1.932, 12.588], [4.119, 9.272, 11.51], [4.568, 2.576, 13.075], [7.344, 4.116, 12.713], [7.232, 6.576, 11.782], [1.061, 4.887, 7.88], [1.045, 9.627, 12.905], [0.24, 6.236, 8.273], [2.949, 3.075, 7.269], [9.174, 3.035, 8.01], [0.988, 7.881, 6.041], [7.886, 5.103, 11.551], [1.812, 3.628, 10.913], [4.939, 6.402, 5.382], [7.831, 2.153, 5.953], [9.744, 2.115, 10.981], [0.171, 6.266, 9.853], [4.55, 7.909, 7.463], [4.844, 1.695, 10.408], [6.599, 3.22, 8.01], [0.977, 0.293, 7.925], [2.572, 4.368, 8.143], [7.745, 3.952, 14.314], [0.097, 10.26, 9.207], [0.307, 5.91, 11.426], [7.431, 8.968, 10.508], [10.41, 6.859, 5.321], [5.373, 8.402, 12.133], [3.802, 6.824, 6.498], [8.296, 2.34, 10.244], [9.294, 2.764, 6.387], [7.688, 4.712, 9.953], [5.089, 1.95, 6.115], [6.461, 7.77, 11.056], [2.785, 4.075, 9.693], [7.906, 3.385, 8.988], [0.293, 3.279, 10.485], [3.947, 0.714, 8.016], [3.903, 0.164, 12.309], [9.305, 6.053, 7.538], [10.46, 0.832, 10.365], [6.349, 5.993, 7.493], [1.593, 4.976, 11.803], [4.014, 1.73, 11.832], [7.565, 9.588, 8.987], [6.233, 4.165, 5.556], [0.477, 7.334, 12.116], [6.339, 5.727, 5.886], [6.504, 0.295, 8.761], [4.962, 0.523, 9.264], [1.228, 8.67, 11.618], [2.498, 0.951, 5.871], [7.126, 8.416, 7.968], [6.422, 2.822, 6.423], [9.533, 4.225, 5.661], [9.452, 5.224, 11.902], [5.672, 7.146, 9.781], [2.523, 2.341, 11.558], [4.498, 9.649, 9.984], [5.906, 7.376, 8.198], [1.671, 3.012, 18.561], [8.861, 3.058, 18.502], [3.595, 7.008, 18.743], [8.75, 7.078, 22.25], [3.356, 0.363, 17.408], [1.746, 8.333, 20.666], [10.424, 1.767, 18.796], [1.75, 0.358, 20.861], [3.499, 9.745, 21.15], [5.249, 8.333, 20.668], [3.628, 2.94, 14.788], [0.002, 5.929, 22.674], [3.499, 3.122, 22.621], [8.749, 5.606, 20.864], [10.499, 8.368, 22.623], [5.248, 3.082, 20.664], [6.995, 3.121, 22.62], [6.999, 8.371, 22.625], [3.5, 0.682, 22.674], [1.741, 1.573, 17.081], [5.35, 4.436, 17.229], [1.713, 9.491, 17.215], [3.5, 4.494, 21.15], [10.499, 9.743, 21.152], [1.654, 4.438, 17.054], [3.502, 9.5, 19.01], [10.5, 3.12, 22.619], [6.998, 0.681, 22.679], [1.75, 3.083, 20.665], [2.104, 6.965, 16.865], [8.854, 4.543, 17.151], [3.5, 5.931, 22.677], [0.233, 7.177, 18.497], [8.748, 8.333, 20.668], [5.251, 0.357, 20.86], [5.014, 8.592, 15.263], [1.732, 2.622, 14.424], [5.248, 5.608, 20.861], [5.097, 9.646, 16.969], [6.999, 9.744, 21.154], [7.17, 2.46, 14.816], [1.751, 7.078, 22.248], [5.279, 2.991, 18.581], [6.513, 9.806, 14.778], [3.522, 5.493, 17.175], [8.748, 0.357, 20.865], [3.181, 9.119, 14.893], [5.25, 1.829, 22.248], [6.92, 6.987, 18.634], [8.749, 1.829, 22.25], [5.249, 7.079, 22.25], [6.998, 5.932, 22.674], [3.457, 4.249, 18.934], [10.36, 2.139, 14.462], [3.635, 4.789, 15.282], [10.5, 0.681, 22.675], [1.75, 1.83, 22.248], [10.281, 9.596, 19.017], [0.019, 4.244, 19.059], [10.5, 0.315, 17.365], [6.998, 4.494, 21.149], [6.944, 9.475, 19.053], [0.0, 4.494, 21.149], [8.611, 9.856, 17.024], [7.075, 4.205, 19.029], [7.109, 5.162, 15.163], [8.638, 8.377, 18.513], [1.752, 5.608, 20.858], [7.087, 5.562, 17.151], [3.495, 8.372, 22.62], [8.748, 3.083, 20.666], [5.301, 8.217, 18.57], [0.39, 7.66, 15.122], [8.694, 7.075, 16.852], [5.218, 7.065, 16.564], [9.373, 3.888, 14.551], [1.966, 8.041, 18.49], [3.656, 1.728, 18.799], [7.136, 0.793, 16.145], [0.07, 6.036, 16.657], [9.25, 1.84, 16.462], [0.265, 0.154, 15.22], [1.25, 9.165, 14.694], [4.496, 1.706, 16.196], [6.946, 1.873, 18.006]]}, "structure_after_r2SCAN": {"cell_angstrom": [10.5, 10.5, 28.0], "elements": "Si O O O O O O O O O Si Si O Si O O O O O Si O O Si Si Si O O Si O O O O O Si Si Si Si O O O Si O Si O O Si O Si O O O O O O O Si Si O O Si O Si Si O O Si O O O O O Si Hf Hf O Hf Hf O O O Hf O Hf O O O O O O O O O O O Hf Hf O O O O O O O O O O O Hf O O O Hf O Hf Hf O Hf O O Hf O Hf Hf O O Hf O O Hf O O Hf Hf O Hf O O O Hf O Hf O O Hf O O O O Ti O Pa Pa O O Ti O O", "tags": "0100100000001111101000011001101000111101010101101010101100100110000111101112121222122222222111221122211212211212121112121222111221112121111212211111111111111", "positions_angstrom": [[1.001, 0.464, 6.319], [0.752, 9.059, 10.051], [0.733, 9.462, 5.692], [10.414, 1.648, 5.977], [2.801, 8.473, 11.554], [9.079, 9.995, 8.656], [3.467, 5.588, 7.531], [7.79, 6.24, 5.331], [2.524, 7.428, 5.706], [0.857, 7.606, 7.644], [3.625, 1.691, 6.782], [9.263, 5.832, 5.913], [9.663, 2.106, 12.516], [4.107, 9.371, 11.502], [4.461, 2.841, 12.87], [7.237, 4.206, 12.52], [7.279, 6.676, 11.73], [1.061, 4.887, 7.88], [0.866, 9.776, 12.744], [0.24, 6.236, 8.273], [2.949, 3.075, 7.269], [9.174, 3.035, 8.01], [0.988, 7.881, 6.041], [7.89, 5.198, 11.438], [1.765, 3.602, 10.855], [4.939, 6.402, 5.382], [7.831, 2.153, 5.953], [9.712, 2.155, 10.913], [0.201, 6.296, 9.849], [4.55, 7.909, 7.463], [4.84, 1.756, 10.342], [6.599, 3.22, 8.01], [0.977, 0.293, 7.925], [2.572, 4.368, 8.143], [7.552, 4.206, 14.136], [0.089, 10.274, 9.199], [0.33, 5.927, 11.414], [7.4, 9.033, 10.518], [10.41, 6.859, 5.321], [5.334, 8.462, 12.155], [3.802, 6.824, 6.498], [8.242, 2.343, 10.224], [9.294, 2.764, 6.387], [7.739, 4.769, 9.861], [5.089, 1.95, 6.115], [6.434, 7.838, 11.057], [2.782, 4.091, 9.693], [7.906, 3.385, 8.988], [0.253, 3.302, 10.371], [3.947, 0.714, 8.016], [3.987, 0.273, 12.31], [9.305, 6.053, 7.538], [10.421, 0.841, 10.362], [6.349, 5.993, 7.493], [1.561, 4.92, 11.795], [3.979, 1.819, 11.737], [7.565, 9.588, 8.987], [6.233, 4.165, 5.556], [0.566, 7.335, 12.119], [6.339, 5.727, 5.886], [6.504, 0.295, 8.761], [4.974, 0.553, 9.244], [1.192, 8.72, 11.582], [2.498, 0.951, 5.871], [7.126, 8.416, 7.968], [6.422, 2.822, 6.423], [9.533, 4.225, 5.661], [9.442, 5.286, 11.851], [5.654, 7.19, 9.788], [2.436, 2.249, 11.415], [4.501, 9.692, 9.983], [5.906, 7.376, 8.198], [1.386, 3.433, 18.188], [8.55, 3.429, 18.137], [3.316, 7.47, 18.372], [8.451, 7.542, 21.856], [3.071, 0.801, 17.064], [1.447, 8.796, 20.272], [10.167, 2.202, 18.505], [1.451, 0.821, 20.467], [3.2, 10.208, 20.756], [4.95, 8.796, 20.274], [3.5, 3.414, 14.507], [-0.297, 6.392, 22.28], [3.2, 3.585, 22.227], [8.45, 6.069, 20.47], [10.2, 8.832, 22.229], [4.948, 3.545, 20.271], [6.696, 3.584, 22.226], [6.7, 8.834, 22.232], [3.201, 1.145, 22.28], [1.425, 1.971, 16.714], [5.026, 4.875, 16.858], [1.439, 9.882, 16.834], [3.2, 4.957, 20.756], [10.2, 10.207, 20.758], [1.408, 4.799, 16.629], [3.203, 9.947, 18.624], [10.201, 3.584, 22.225], [6.699, 1.145, 22.285], [1.451, 3.547, 20.271], [1.739, 7.334, 16.597], [8.528, 4.913, 16.807], [3.201, 6.394, 22.283], [-0.121, 7.592, 18.171], [8.449, 8.796, 20.274], [4.952, 0.82, 20.466], [4.782, 8.963, 14.869], [1.651, 2.952, 14.126], [4.949, 6.071, 20.467], [4.811, 10.101, 16.571], [6.7, 10.207, 20.76], [6.907, 2.78, 14.682], [1.452, 7.541, 21.854], [4.954, 3.407, 18.181], [6.308, 10.21, 14.494], [3.219, 5.936, 16.794], [8.449, 0.82, 20.471], [2.926, 9.386, 14.623], [4.951, 2.292, 21.854], [6.606, 7.426, 18.295], [8.45, 2.292, 21.856], [4.95, 7.542, 21.856], [6.698, 6.395, 22.28], [3.155, 4.7, 18.548], [10.274, 2.481, 14.332], [3.396, 5.292, 14.882], [10.201, 1.144, 22.281], [1.451, 2.294, 21.854], [10.03, 9.998, 18.67], [-0.262, 4.721, 18.612], [10.224, 0.714, 17.08], [6.699, 4.958, 20.756], [6.657, 9.935, 18.629], [-0.299, 4.957, 20.755], [8.392, 10.189, 16.672], [6.755, 4.648, 18.633], [6.857, 5.478, 14.841], [8.356, 8.747, 18.15], [1.453, 6.072, 20.464], [6.78, 5.963, 16.823], [3.196, 8.835, 22.226], [8.449, 3.546, 20.272], [5.02, 8.671, 18.186], [0.03, 7.997, 14.91], [8.381, 7.413, 16.547], [4.963, 7.496, 16.203], [9.182, 4.177, 14.382], [1.668, 8.466, 18.163], [3.297, 2.162, 18.475], [6.85, 1.086, 15.942], [-0.252, 6.352, 16.431], [8.964, 2.198, 16.25], [-0.006, 0.497, 14.951], [0.981, 9.451, 14.56], [4.269, 2.235, 16.026], [6.664, 2.272, 17.733]]}, "run_times": ["melt and quench of 2 cells with the learned potential PET-MAD, 64 runs (157 atoms): 2,881 to 5,072 s each on 4 vCPUs (AMD EPYC, Intel Xeon).", "r²SCAN relaxation, 128 runs (157 atoms): 194 to 1,286 s each on 16 vCPUs (AMD EPYC, Intel Xeon).", "HSE06 single point, 4 runs (157 atoms): 409 to 692 s each on 16 vCPUs (AMD EPYC)."]}